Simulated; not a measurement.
{"material": "A free film of polar orthorhombic (Pca2₁) HfO2 with (110) faces, 8 layers of cations thick, in a 1×2 cell, at its crystal's own lattice, bare", "series": ["A free film of polar orthorhombic (Pca2₁) HfO2 with (110) faces, 8 layers of cations thick, at its crystal's own lattice, bare. What changes is the cell, in which a larger one allows more reconstructions.", "A free film of a compound in the phase polar orthorhombic (Pca2₁) with (110) faces, 8 layers of cations thick, in a 1×2 cell, at its crystal's own lattice, bare. What changes is the compound."], "method": "Plane-wave PAW DFT in VASP 6.6.1, with static nuclei and a 600 eV cutoff, on a neutral periodic film of Hf32O64 with 14 Å of vacuum and a dipole correction. It was cut from the crystal's r²SCAN+rVV10 structure (indexed on a cell of 5.225, 5.015 and 5.038 Å at 90.0°, 90.0° and 90.0°), with a face of 5.038 × 14.484 Å at 90.0°. Energies are on a 2×1 k-mesh that is shifted off Γ. Levels are on a 2×1 one with Γ, which can miss a band's edge, and so are HSE06's energies, as differences from r²SCAN+rVV10's. One-shot HSE06 is HSE06's energy and levels on r²SCAN+rVV10's orbitals, without self-consistency. There is no vibrational energy, substrate or electrode. The learned potential PET-MAD, with an electrostatic term of ours, relaxed 624 arrangements of a face on 2 cuts of the crystal, with the inside held, and then 39 whole films. With its steps, r²SCAN+rVV10 relaxed 2 structures, and this is the lowest that keeps the phase. The others ended +0.36 eV from it. No larger cell was searched, and no other phase unless the film fell into it. Every atom was free, with no symmetry. The other functionals' values are single points on that structure and on its crystal's. By our own marks, a film keeps its phase if at most a twentieth of its middle layers' bonds break, as few are new, and as vectors they lie within 0.35 Å of the crystal's on average. A bond that moves by over 1.2 Å counts as broken.", "known_errors": ["r²SCAN+rVV10's bare surface energies, as means over Wulff shapes, against 17 measured on oxides, nearly all by calorimetry on powders: 28% off on average (our mark is 25%), and 7 are too large in size; the changes between them are 79% off (mark 50%), and 37 of 49 go the right way. This missed our marks. The measurements disagree too: monoclinic ZrO2 has 3.45 J/m² by its heat of solution (Radha et al., 2009), and 1.93 by that of adsorbing water (Drazin and Castro, 2015).", "r²SCAN+rVV10's shifts of the outer atoms, against 18 from diffraction on TiO2, Al2O3, MgO and ZnO: 64% off on average (our mark is 40%), and 12 are too large in size; 16 of 18 have the right sign. This missed our marks.", "The crystals' ionisation energies in HSE06, one-shot or self-consistent, against 9 from photoemission on oxides and GaN: 7% off on average (our mark is 10%), and 3 are too large in size; the changes between them are 71% off (mark 50%), and 24 of 27 go the right way. This missed our marks.", "A search with twice the effort, from another seed, found a lower form, by over 0.02 J/m², in 0 of 40 bare films that keep their phase. The largest gain was 0.00 J/m², or 0% of their mean surface energy.", "The records give the forms so found, but a film with no such start may have missed as much.", "In PBEsol, Quantum ESPRESSO's energies for each area differ from VASP's by 1.1% on average, in 82 of our bare films.", "On average over the 348 of our bare HfO2 films that had both, one-shot HSE06 differs from self-consistent HSE06 by 0.3% in the energy for each area, +0.05 eV (+0.6%) in the ionisation energy and +0.13 eV (+2.5%) in the gap.", "Another code, our DFT code, with its own PAW files, puts the polar, antipolar and tetragonal crystals' r²SCAN+rVV10 energies over the monoclinic's within 2.1 meV per cation of VASP's, and within 3.5%."], "thickness_at_the_crystal's_density_nm": 1.45, "r²SCAN+rVV10_phase": "Of the 156 bonds that its middle has as cut, it has broken 0, and it has made 0 new. As vectors they lie 0.08 Å from the crystal's. The coordination there is 6.8. So it keeps its phase.", "energies": {"about": "The film's energy over that of its crystal, for the area of its two faces, so it's their mean.", "surface_energy_J_per_m2": {"r²SCAN+rVV10": 2.073, "r²SCAN": 1.822, "PBEsol": 1.682, "LDA": 1.874, "one-shot HSE06": 1.671, "spread_as_percent_of_the_main_value": 19}, "the_compound's_usual_phase": "monoclinic (P2₁/c)", "the_film's_energy_over_that_phase's_crystal_meV_per_cation": {"r²SCAN+rVV10": 634.9, "r²SCAN": 580.3, "PBEsol": 538.7, "LDA": 582.0, "one-shot HSE06": 547.6}, "its_own_crystal's_part_of_that_meV_per_cation": {"r²SCAN+rVV10": 44.8, "r²SCAN": 61.7, "PBEsol": 60.0, "LDA": 48.6, "one-shot HSE06": 71.9}}, "r²SCAN+rVV10_stress": {"about": "The film's stress beyond its crystal's, as the mean of its two faces. It's positive where a face would shrink, and x is along the cell's first axis.", "surface_stress_N_per_m": {"xx": -2.68, "yy": 0.82, "xy": 0.0}}, "r²SCAN+rVV10_polarisation": {"cations'_mean_shift_against_the_anions_along_x_y_and_the_normal_A": {"in_the_crystal": [-0.287, 0.0, 0.0], "in_the_film's_middle": [-0.282, 0.0, 0.0]}, "about_that_shift": "The film's is the crystal's, plus the mean change in each middle cation's offset from the centre of the 8 anions that are its nearest in the unstrained crystal.", "that_shift_in_the_middle_along_the_crystal's_as_percent_of_it": 98}, "levels_eV": {"the_top's_vacuum_over_the_bottom's": {"r²SCAN+rVV10": 0.0, "r²SCAN": 0.0, "PBEsol": 0.0, "LDA": 0.0}, "about_the_edges": "Against the vacuum beside each face. The film's own edges are its last filled and first empty levels, wherever in the film they lie. The crystal's edges are those of the bulk, placed by the mean potential at the middle layers' cations, so they leave out surface states and confinement.", "the_film's_own_edges": {"r²SCAN+rVV10": {"top": {"ionisation_energy": 5.85, "electron_affinity": 1.61}, "bottom": {"ionisation_energy": 5.85, "electron_affinity": 1.61}, "gap": 4.25}, "one-shot HSE06": {"top": {"ionisation_energy": 6.61, "electron_affinity": 1.39}, "bottom": {"ionisation_energy": 6.61, "electron_affinity": 1.39}, "gap": 5.22}}, "the_crystal's_edges": {"r²SCAN+rVV10": {"top": {"ionisation_energy": 6.25, "electron_affinity": 1.24}, "bottom": {"ionisation_energy": 6.25, "electron_affinity": 1.24}, "gap": 5.01}, "one-shot HSE06": {"top": {"ionisation_energy": 7.0, "electron_affinity": 0.73}, "bottom": {"ionisation_energy": 7.0, "electron_affinity": 0.73}, "gap": 6.27}}}, "r²SCAN+rVV10_structure": {"about": "Coordinations are Hoppe's effective ones, with their weighted bond lengths. An anion's charge is Bader's, with its hydrogens'. A face's anions are those down to 1.2 Å under its outer layer of cations.", "space_group_within_0.05_A": "P2_1", "its_cut_leaves_two_like_faces": true, "the_crystal": {"coordination": 6.8, "bond_A": 2.131, "bader_charge_e": 2.66, "anions": ["8 O on 3 cations at 2.10 Å, -1.32 e", "8 O on 4 cations at 2.17 Å, -1.34 e"]}, "layers_of_cations_from_the_top": {"coordination": [5.3, 6.7, 6.9, 6.8, 6.8, 6.9, 6.7, 5.3], "bond_A": [2.061, 2.126, 2.126, 2.131, 2.131, 2.126, 2.126, 2.061], "bader_charge_e": [2.57, 2.65, 2.66, 2.66, 2.66, 2.66, 2.65, 2.57]}, "spacings_between_them_A": [1.296, 2.209, 1.483, 2.116, 1.483, 2.209, 1.296], "their_changes_from_the_crystal's_percent": [-17.4, 7.9, -5.6, 3.3, -5.6, 7.9, -17.5], "each_face's_anions_and_any_foreign_ones_inside": {"top": ["2 O on 2 cations at 2.00 Å, -1.26 e", "8 O on 3 cations at 2.10 Å, -1.31 e"], "bottom": ["2 O on 2 cations at 2.00 Å, -1.26 e", "8 O on 3 cations at 2.10 Å, -1.31 e"]}, "cell_A": [[5.038, 0.0, 0.0], [0.0, 14.484, 0.0], [0.0, 0.0, 27.0]], "fractional_positions": {"O": "0.5043 0.2616 0.7408; 0.5043 0.7616 0.7408; 0.0700 0.5645 0.7399; 0.0700 0.0645 0.7399; 0.9868 0.2554 0.7344; 0.9868 0.7554 0.7344; 0.5781 0.5025 0.7206; 0.5781 0.0025 0.7206; 0.0996 0.3989 0.6921; 0.0996 0.8989 0.6921; 0.4920 0.6476 0.6630; 0.4920 0.1476 0.6630; 0.5987 0.3429 0.6593; 0.5987 0.8429 0.6593; 0.9878 0.6445 0.6592; 0.9878 0.1445 0.6592; 0.4938 0.4998 0.6087; 0.4938 0.9998 0.6087; 0.1065 0.8049 0.6071; 0.1065 0.3049 0.6071; 0.9932 0.4939 0.6046; 0.9932 0.9939 0.6046; 0.6077 0.7439 0.5751; 0.6077 0.2439 0.5751; 0.1080 0.6398 0.5593; 0.1080 0.1398 0.5593; 0.4943 0.3904 0.5290; 0.4943 0.8904 0.5290; 0.6072 0.5780 0.5269; 0.6072 0.0780 0.5269; 0.9949 0.8835 0.5258; 0.9949 0.3835 0.5258; 0.4949 0.7394 0.4742; 0.4949 0.2394 0.4742; 0.1071 0.5449 0.4731; 0.1071 0.0449 0.4731; 0.9943 0.7325 0.4710; 0.9943 0.2325 0.4710; 0.6080 0.4831 0.4407; 0.6080 0.9831 0.4407; 0.1077 0.3790 0.4250; 0.1077 0.8790 0.4250; 0.4931 0.6290 0.3954; 0.4931 0.1290 0.3954; 0.6065 0.3180 0.3929; 0.6065 0.8180 0.3929; 0.9938 0.6231 0.3913; 0.9938 0.1231 0.3913; 0.4877 0.4784 0.3408; 0.4877 0.9784 0.3408; 0.0985 0.2800 0.3407; 0.0985 0.7800 0.3407; 0.9918 0.4754 0.3370; 0.9918 0.9754 0.3370; 0.5994 0.7240 0.3079; 0.5994 0.2240 0.3079; 0.0778 0.6204 0.2794; 0.0778 0.1204 0.2794; 0.4866 0.3675 0.2656; 0.4866 0.8675 0.2656; 0.5698 0.5585 0.2601; 0.5698 0.0585 0.2601; 0.0040 0.3613 0.2592; 0.0040 0.8613 0.2592", "Hf": "0.7415 0.3711 0.7245; 0.7415 0.8711 0.7245; 0.7568 0.6409 0.7233; 0.7568 0.1409 0.7233; 0.2448 0.2640 0.6765; 0.2448 0.7640 0.6765; 0.2391 0.5261 0.6752; 0.2391 0.0261 0.6752; 0.7400 0.6174 0.5970; 0.7400 0.1174 0.5970; 0.7477 0.8795 0.5912; 0.7477 0.3795 0.5912; 0.2447 0.5060 0.5416; 0.2447 0.0060 0.5415; 0.2438 0.7646 0.5368; 0.2438 0.2646 0.5368; 0.7438 0.3583 0.4632; 0.7438 0.8583 0.4632; 0.7446 0.6169 0.4585; 0.7446 0.1169 0.4585; 0.2476 0.7434 0.4088; 0.2476 0.2434 0.4088; 0.2399 0.5055 0.4030; 0.2399 0.0055 0.4030; 0.7390 0.5968 0.3248; 0.7390 0.0968 0.3248; 0.7446 0.3589 0.3234; 0.7446 0.8589 0.3234; 0.2566 0.4820 0.2767; 0.2566 0.9820 0.2767; 0.2413 0.2518 0.2755; 0.2413 0.7518 0.2755"}}, "run_times": ["a crystal's r²SCAN+rVV10 relaxation in VASP, with steps from PET-MAD (12 atoms): 430 s on 8 vCPUs (AMD EPYC).", "a search of the faces with the learned potential PET-MAD, 6 runs (48 to 96 atoms): 126 to 652 s each on 16 vCPUs (AMD EPYC, Intel Xeon).", "a film's r²SCAN+rVV10 relaxation in VASP, with steps from PET-MAD (48 atoms): 416 s on 16 vCPUs (AMD EPYC).", "a film's r²SCAN+rVV10 relaxation in VASP, with steps from PET-MAD, 2 runs (96 atoms): 1,025 to 1,215 s each on 32 vCPUs (AMD EPYC).", "relaxations with the learned potential PET-MAD, 5 runs (48 to 96 atoms): 26 to 71 s each on 8 vCPUs (AMD EPYC, Intel Xeon).", "a film's single points in VASP, in r²SCAN+rVV10, r²SCAN, PBEsol and the LDA, with Bader's charges by critic2 (96 atoms): 2,817 s on 32 vCPUs (AMD EPYC).", "a film's one-shot HSE06 single point in VASP, after one in r²SCAN+rVV10 (96 atoms): 1,263 s on 32 vCPUs (AMD EPYC).", "a crystal's single points in VASP, in r²SCAN+rVV10, r²SCAN, PBEsol and the LDA, with Bader's charges by critic2, 2 runs (12 to 24 atoms): 176 to 233 s each on 16 vCPUs (AMD EPYC, Intel Xeon).", "a crystal's one-shot HSE06 single point in VASP, after one in r²SCAN+rVV10 (24 atoms): 189 s on 16 vCPUs (AMD EPYC).", "a crystal's single points in VASP, in r²SCAN+rVV10, r²SCAN, PBEsol and the LDA, with Bader's charges by critic2 (12 atoms): 257 s on 8 vCPUs (AMD EPYC).", "a crystal's one-shot HSE06 single point in VASP, after one in r²SCAN+rVV10, 2 runs (12 atoms): 124 to 135 s each on 8 vCPUs (AMD EPYC).", "a crystal's r²SCAN+rVV10 relaxation in VASP, with steps from PET-MAD (12 atoms): 473 s on 16 vCPUs (AMD EPYC)."]}